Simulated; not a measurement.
{"formula": "K2Rh3S4", "space_group": "Fmmm", "property": "Bader charges", "method": {"name": "r²SCAN, with Bader's analysis of the density", "program": "our DFT code", "known_error": "In our tests on over 100 crystals, our DFT code's and VASP's mean charges of an element differed by 0.01 e in the median, and by about 0.3 e at most, in perchlorates, where our DFT code's match a calculation with all the electrons."}, "notes": ["A Bader charge is not an oxidation state: in a salt it's usually smaller, and in an alloy it also counts how the atoms share the space.", "Our own script averages the atoms' charges, and gives any maximum of the density on a bond between two like atoms of a non-metal or metalloid to those atoms.", "The remaining notes are on the crystal's structure and ground state.", "r²SCAN can choose the wrong magnetic order, or give one to a crystal that really has none."], "caution": "The crystal's structure or ground state is in some doubt; see the notes after the results.", "structure": {"cell": {"a": 5.949, "b": 10.24, "c": 13.308}, "sites": [["K", "8i", 0, 0, 0.3456], ["Rh", "4a", 0, 0, 0], ["Rh", "8e", 0.25, 0.25, 0], ["S", "16m", 0, 0.1663, 0.1189]], "relaxed_in": "r²SCAN", "starting_structure": "a calculated one from the Alexandria database"}, "values": {"mean_charges_e": {"K": 0.83, "Rh": 0.3, "S": -0.64}, "mean_basin_volumes_Å3": {"K": 21.4, "Rh": 18.7, "S": 26.0}}, "ground_state": {"method": "r²SCAN", "program": "our DFT code", "energy_above_hull_meV_per_atom": 17, "magnetic_order": "antiferromagnetic"}, "notes_on_the_results": {"notes": ["The remaining notes are on the crystal's structure and ground state.", "Calculated moments can open a gap as narrow as this crystal's in one that is really a metal, as r²SCAN's do in TaSe₂, though a real gap may also be wider.", "The ground state leaves out spin–orbit coupling, which is strong on Rh, and can change or remove the moments, and with them the order and any gap."]}, "run_times": {"this_property": ["Our DFT code, r²SCAN single point with Bader charges (18 atoms, 120 k-points, spin-polarised): 58 s on 16 vCPUs (Intel Xeon)."]}}